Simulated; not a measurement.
{"formula": "PbPaWO6", "space_group": "P-31c", "property": "relaxed structure and formation energy", "method": {"name": "r²SCAN", "program": "dft", "known_error": "On compounds of Pa to Cm in our tests, with or without rVV10, it missed over 50 measured formation enthalpies by 0.07 to 0.08 eV per atom and 147 volumes by 2.2% on average. Its competing phases and elements may have used any of our builds. Put on one zero, their energies agreed within 0.13 meV per atom in nine of ten, but about one magnetic run in fifty ended in another state."}, "notes": ["A learned potential took the relaxation's first steps, and DFT finished it. No distortion of lower symmetry was looked for, except any that an order of spins or orbitals brings, so the crystal may be unstable against one.", "The values with spin–orbit coupling rest on a further run, with no atom moved and the spins started along c. All the others leave it out. With Pa to Cm we haven't tested the coupling's effect on the formation energy against measurement, and it can differ much between functionals and between programs.", "The hull is built from a list of measured and predicted phases of these elements, in the same method. Most of those were relaxed by a learned potential and then loosely by DFT, which in a few left the potential's cell as it was.", "In our tests the cohesive energies of 22 transition metals missed by 0.4 eV per atom on average, and a compound carries its elements' errors in proportion.", "In our tests the cohesive energies of Th to Cm missed by up to 1 eV per atom.", "Without spin–orbit coupling, which lowers free atoms of Tl, Pb, Bi and Po, the cohesive energy is too high.", "The formation energy is relative to fcc Pb, tetragonal Pa, bcc W and O₂ molecules.", "Our list of phases has no other structure of this formula, so none was compared.", "Few compounds of Pa have been made, so a missing competing phase is likelier than usual.", "Protactinium has no stable isotope, so this crystal is radioactive.", "The magnetic orders were compared without spin–orbit coupling, which is strong on W, and can change which is lowest.", "r²SCAN can choose the wrong magnetic order, or give one to a crystal that really has none."], "caution": "Some of these results are doubtful; see the notes after them.", "structure": {"cell": {"a": 5.65, "c": 10.186}, "sites": [["Pb", "2b", 0, 0, 0], ["Pa", "2c", "1/3", "2/3", 0.25], ["W", "2d", "2/3", "1/3", 0.25], ["O", "12i", 0.0285, 0.3857, 0.6459]], "relaxed_in": "r²SCAN", "before_relaxation": {"source": "a calculated one from the Alexandria database", "space_group": "P-31c", "cell": {"a": 5.717, "c": 10.404}, "sites": [["Pb", "2b", 0, 0, 0], ["Pa", "2c", "1/3", "2/3", 0.25], ["W", "2d", "2/3", "1/3", 0.25], ["O", "12i", 0.0216, 0.3807, 0.647]]}}, "values": {"formation_energy_eV_per_atom": -2.565, "energy_above_hull_meV_per_atom": 150, "cohesive_energy_eV_per_atom": 6.37, "band_gap_eV": 0.06, "gap_is_direct": false, "least_direct_gap_eV": 0.2, "density_g_per_cm3": 8.47, "volume_Å3_per_atom": 15.65, "magnetic_order": "ferromagnetic", "kind_of_order_is_decided_in_this_method": false, "net_moment_μB_per_formula_unit": 1.0, "formation_energy_with_spin_orbit_eV_per_atom": -2.532, "band_gap_with_spin_orbit_eV": 0.0, "dimensions_of_bonding": 3, "is_polar": false, "nearest_neighbours_Å": {"W–O": 1.97, "Pa–O": 2.19, "Pb–O": 2.58}, "neighbours": {"Pb": "6 O at 2.58 Å [PbO₆ octahedron]", "Pa": "6 O at 2.19 Å [PaO₆ octahedron, angles 72 to 98°]", "W": "6 O at 1.97 Å [WO₆ octahedron, angles 81 to 94°]", "O": "1 W at 1.97 Å, 1 Pa at 2.19 Å and 1 Pb at 2.58 Å"}, "shortest_distances_of_other_pairs_Å": {"Pa–W": 3.26}, "lowest_mixture_of_other_formulas": [{"formula": "PbWO4", "space_group": "I4_1/a", "share_of_atoms": 0.406, "formation_energy_eV_per_atom": -2.085, "structure_is_from": "the Materials Project"}, {"formula": "Pa2O5", "space_group": "R-3m", "share_of_atoms": 0.389, "formation_energy_eV_per_atom": -3.848, "structure_is_from": "our own calculations"}, {"formula": "W18O49", "space_group": "P2/m", "share_of_atoms": 0.162, "formation_energy_eV_per_atom": -2.3, "structure_is_from": "the Materials Project"}, {"formula": "Pb", "share_of_atoms": 0.043}], "energy_above_that_mixture_meV_per_atom": 150}, "notes_on_the_results": {"notes": ["Through its 6 O, Pb shares corners with 6 Pa and 6 W. Through its 6 O, Pa shares edges with 3 W, and corners with 6 Pb. Through its 6 O, W shares edges with 3 Pa, and corners with 6 Pb.", "The magnetic order is undecided, since the lowest states are too close to rank with confidence.", "The W ions lie on a symmetry axis and, by a rough count from the net moment, may have their d level partly filled, and no run started from a Jahn–Teller distortion that alternates from ion to ion. So r²SCAN could have missed a gap that needs such a distortion, or an order of the orbitals or charges.", "The band gap is indirect, from Γ to a point near k = (0.67, −0.33, 0.33). Both edges of the gap belong to the majority spin. The least direct gap within one spin lies at a point near k = (0.67, −0.33, 0.29). Here k is in the reciprocal axes of the conventional cell.", "With spin–orbit coupling it has no gap, as the valence and conduction bands, of both spins together, overlap by at least 0.02 eV.", "Without a U, the gap in r²SCAN of a compound with moments on an open d shell can be several times too narrow."]}, "run_times": {"relaxation_and_ground_state": ["The learned potential PET-MAD, first guess at the structure, which DFT may not use (18 atoms): 7 s on 4 vCPUs (AMD EPYC).", "r²SCAN single point, 11 runs (18 atoms): from 14 s (75 k-points, light settings) to 31 s (75 k-points, spin-polarised, light settings) on 4 vCPUs (Intel Xeon), summing to 4.6 min.", "r²SCAN single point, 9 runs (spin-polarised): from 14 s (36 atoms, 50 k-points, light settings) to 35 s (36 atoms, 54 k-points, light settings) on 16 vCPUs (Intel Xeon), summing to 4.2 min.", "r²SCAN relaxation, 5 runs (spin-polarised): from 10 s (18 atoms, 405 k-points, 2 steps) to 55 s (36 atoms, 192 k-points, 2 steps) on 16 vCPUs, summing to 2.1 min.", "r²SCAN single point with band energies, 3 runs (18 atoms, spin-polarised): from 17 s (144 k-points, bands at 14 k-points) to 51 s (384 k-points, bands at 125 k-points) on 16 vCPUs (Intel Xeon), summing to 88 s.", "r²SCAN+SOC single point with band energies (18 atoms, 144 k-points, bands at 14 k-points): 71 s on 16 vCPUs (Intel Xeon).", "Together these used 2.7 vCPU-hours."]}}